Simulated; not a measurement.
{"formula": "TlAgCoBr4", "space_group": "I-4", "property": "band gap", "method": {"name": "HSE06, without phonons or spin–orbit coupling, but for the values that name the coupling", "program": "dft", "known_error": "In our tests on 44 magnetic insulators of 3d metals, HSE06 missed the measured gap, mostly an edge of absorption, by 0.7 eV on average, and was usually too wide."}, "notes": ["The least direct gap is taken within one spin.", "Excitations within a partly filled d shell can absorb light far below this gap.", "That is with the moments along c, and is only an estimate, since a magnet's band edges may be other states in the two methods.", "Coordinates of k are in the reciprocal axes of the conventional cell.", "The remaining notes are on the crystal's structure and ground state.", "r²SCAN+U+rVV10 can choose the wrong magnetic order, or give one to a crystal that really has none."], "caution": "The crystal's structure or ground state is in some doubt; see the notes after the results.", "structure": {"cell": {"a": 7.402, "c": 8.179}, "sites": [["Tl", "2a", 0, 0, 0], ["Ag", "2b", 0, 0, 0.5], ["Co", "2c", 0, 0.5, 0.25], ["Br", "8g", 0.1914, 0.2466, 0.3351]], "relaxed_in": "r²SCAN+U+rVV10 (U = 2.3 eV on Co)", "starting_structure": "a calculated one from the Alexandria database"}, "values": {"band_gap_eV": 3.12, "gap_type": "between opposite spins", "valence_top_at": "zone-boundary point k = (0, 0, 1)", "conduction_bottom_at": "zone-boundary point k = (0.5, 0, 0.5)", "least_direct_gap_eV": 3.27, "least_direct_gap_at": "zone-boundary point k = (0, 0, 1)", "band_gap_with_spin_orbit_eV": 3.08, "sizes_of_the_largest_moments_within_atomic_spheres_μB": {"Co": 2.64}}, "ground_state": {"method": "r²SCAN+U+rVV10", "program": "dft", "energy_above_hull_meV_per_atom": 81, "band_gap_eV": 2.34, "band_gap_with_spin_orbit_eV": 2.3, "magnetic_order": "ferromagnetic", "kind_of_order_is_decided_in_this_method": false}, "notes_on_the_results": {"notes": ["The valence top is in the majority spin, and the conduction bottom in the other.", "The gap with spin–orbit coupling is HSE06's, less the 0.04 eV that the coupling takes from the gap in r²SCAN+U+rVV10 on this structure.", "The remaining notes are on the crystal's structure and ground state.", "The crystal's relaxation moved far from the starting structure.", "The magnetic order is undecided, since the lowest states are too close to rank with confidence."]}, "run_times": {"this_property": ["HSE06 single point with band energies (7 atoms, 32 k-points, bands at 1 k-point, spin-polarised): 32 s on 16 vCPUs (Intel Xeon)."]}}